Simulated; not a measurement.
{"formula": "YCuO2", "space_group": "P6_3/mmc", "property": "point defect", "of": {"defect": "Cu on Y's site"}, "method": {"name": "r²SCAN supercell at one k-point, searched from several starting structures in PBEsol, relaxed in VASP, given its energies by single points in our DFT code, corrected for its size, and set against HSE06's band edges", "program": "VASP 6.6.1 for the supercells' structures, with our DFT code for their energies, our DFT code for the band edges and the permittivity, and pydefect 0.10.1 for the correction", "known_error": "This sort of defect wasn't checked systematically, but donors' levels deeper than 0.1 eV were 0.4 eV from measured ones on average, and anion vacancies' 0.6 eV; formation energies were 0.5 eV off for Schottky and Frenkel pairs, nearly all in halides, and a like calculation of neutral oxygen vacancies was 0.8 eV off. All those tests but the oxygen vacancies' had VASP's energies for the supercells, and not our DFT code's. The cells weren't relaxed again in our DFT code, which would usually change the energies only slightly. A capture's relaxation and emission peak are more sensitive to that."}, "notes": ["Charges from +2 to −4 were calculated, in a supercell of 72 atoms whose images lie 10.6 Å apart. There, at one mean-value k-point, away from Γ, VASP relaxed 23 defect structures with PBEsol, and then, with r²SCAN, the best at each charge that the defect held. A relaxation stops, often at its first step in the second functional, once it is predicted to gain under 4 meV more in the first or 8 meV in the second, and that gain is counted. One that runs out of steps may have up to 50 meV left. The size correction (after Kumagai and Oba) uses a static permittivity of 7.7 to 11.6 by axis.", "Where Cu has a partly filled d or f shell, its levels are less sure, since r²SCAN misplaces such a shell.", "The remaining notes are on the crystal's structure and ground state.", "r²SCAN binds monovalent Cu in oxides too weakly against divalent Cu and the metal, by about 0.1 eV for each Cu atom in our test against measurement. So it makes Cu₂O unstable against CuO and Cu, though the real one is stable.", "r²SCAN puts Cu's and Ag's filled d levels too high, so such a compound's gap is typically 0.8 to 1.5 eV too narrow, and can close."], "caution": "Some of these results are doubtful; see the notes after them.", "values": {"host_band_gap_eV": 3.95, "stable_charges": null, "transition_levels": [{"charges": "0/-1", "above_valence_band_eV": null, "below_conduction_band_eV": null}, {"charges": "-1/-2", "above_valence_band_eV": 2.0, "below_conduction_band_eV": 1.95}, {"charges": "-2/-4", "above_valence_band_eV": null, "below_conduction_band_eV": null}], "formation_energy_with_fermi_level_at_valence_band_top_eV": {"0": null, "-1": 2.88, "-2": 4.88, "-4": null}, "formation_energy_with_fermi_level_in_mid_gap_eV": 0.91, "growth_for_these_energies": {"favours_the_defect": "most", "chemical_potentials_from_elements_at_0_K_eV": {"Cu": 0.0, "Y": -7.37}, "in_equilibrium_with": ["the phases into which the crystal would decompose, in its place", "solid CuO from the Materials Project"]}, "unpaired_electrons": {"0": 2, "-1": 1, "-2": 0, "-4": 0}, "capture_of_a_carrier": {"charge_before": -2, "captures": "hole", "zero_phonon_line_eV": 2.0, "relaxation_energy_eV": null, "mean_phonon_energy_meV": null, "huang_rhys_factor": null, "classical_barrier_to_nonradiative_capture_eV": null, "emission_peak_if_radiative_eV": null, "emission_width_at_300_K_eV": null}}, "structure": {"cell": {"a": 3.533, "c": 11.329}, "sites": [["Y", "2a", 0, 0, 0], ["Cu", "2c", "1/3", "2/3", 0.25], ["O", "4f", "1/3", "2/3", 0.0904]], "relaxed_in": "r²SCAN", "starting_structure": "a calculated one from the Materials Project"}, "ground_state": {"method": "r²SCAN", "program": "our DFT code", "energy_above_hull_meV_per_atom": 20, "magnetic_order": "none"}, "notes_on_the_results": {"notes": ["Aligned by the mean electrostatic potential, HSE06's valence-band top lies 0.72 eV below r²SCAN's, and its conduction-band bottom 0.22 eV above r²SCAN's, whose gap is 3.00 eV with the supercell's settings. Unless it is said below, a deep level stays put while those edges move, so its depth changes by that edge's shift.", "The formation energies and levels are from single points in our DFT code with r²SCAN, at the same k-point, on the structures that VASP relaxed: the perfect cell's and the defect's at charges of +2, 0, −1, −2, −3 and −4. The elements' energies are our DFT code's too, as the chemical potentials are. The structures, the spins, the orbitals that decide which states count, the trapped hole's binding and the relaxation that follows a capture are VASP's. So are r²SCAN's own gap and band edges above, and the energy by which the perfect crystal traps a carrier, which therefore compares only roughly with the energies here. Any other structure's energy is VASP's, plus the two codes' difference at the nearest of those charges.", "The level (−2/−4) is where those two charges cross, but the charge −3 may be stable between them, since the search for a trapped hole found only one that has at most a quarter of its orbital on any one atom, and whose depth this method can't give. Such a carrier can still be a small polaron that one atom shares with its neighbours. By r²SCAN or r²SCAN+rVV10, with the self-interaction taken out, most that we examined had over two thirds of their orbital on seven atoms. The charge of −2 may not be stable at all, since the state at a charge of −3 may lie lower.", "At a charge of −2, it has 3 O at 2.05 Å, where Y had 6 O at 2.28 Å (of which 3 O are now 3.40 Å away), and lies 1.2 Å off the site. At a charge of −1, with one unpaired electron and 62% of the atoms' spin on one Cu, it has 6 O at 2.03 to 2.41 Å, where Y had 6 O at 2.28 Å. At a charge of 0, with two unpaired electrons and 37% of the atoms' spin on one Cu, it has 6 O at 2.15 to 2.21 Å, where Y had 6 O at 2.28 Å. At a charge of −4, it has 3 O at 2.06 Å, where Y had 6 O at 2.28 Å (of which 3 O are now 3.39 Å away), and lies 1.2 Å off the site. At a charge of +2, it has 6 O at 2.10 to 2.15 Å, where Y had 6 O at 2.28 Å.", "These energies put the crystal 20 meV per atom above its competing phases of other formulas, which is within the functional's error, so it is taken as level with them, which narrows the chemical potentials' range or fixes them.", "At a charge of −2 the defect can capture a hole from the valence-band top, which frees 2.00 eV. The energy that the atoms then give to phonons is uncertain, since before they move the captured carrier may lie partly in a band, so it isn't given, and nor is what follows from it. Any error in HSE06's gap passes into these energies. The hole is taken from its band's edge, though by this method it first traps itself in this crystal, by 0.19 eV, which would lower the zero-phonon line by as much.", "This method gives each carrier all of its band edge's move from r²SCAN to HSE06, or none of it, though a carrier may really take a part. Carriers that several atoms near the defect share are given none, which may leave the calculated state too low at a charge of +2 and 0. So the energy at a charge of +2 or 0 turns on that, and isn't settled. That leaves the list of stable charges and the levels (+2/0) and (0/−1) unsettled.", "A state at a charge of +1 isn't counted, since some of the charge is in a band. A state at a charge of −3 isn't counted, since a carrier might trap itself more deeply. At a charge of −3 the search for a trapped hole found one that is bound, but only 19% of it lies on its leading atom.", "At a charge of +2, but for the move of the valence-band top to HSE06's, holes are bound hardly more deeply than in the perfect crystal, if at all, and may lie on the host. So that charge isn't counted. Whether a charge more positive than 0 is stable isn't known, since that turns on an energy that this method can't give.", "These numbers aren't settled, and are only for information. The charges that came out stable are +2, 0, −1, −2 and −4. With the Fermi level at the valence-band top, the formation energy came out at 1.14 eV at a charge of +2 and 1.64 eV at 0. Counted from the valence-band top, the runs put the level (+2/0) at 0.25 eV and the level (0/−1) at 1.24 eV.", "O₂ is taken as no richer than at 1000 K and 1 bar, and all else is at 0 K. With the Fermi level near enough to the conduction-band bottom its energy is below zero, so it would form until it had pushed the Fermi level back.", "The size correction reaches 2.0 eV, so the energy at a charge of −4 is less sure. By this method, the last electron at a charge of −4 is bound hardly more deeply, if at all, than one that traps itself in the perfect crystal, which gains perhaps 0.81 eV with its self-interaction avoided. So it may belong or pass to the host, and that charge may not be stable. Each charge's spin was chosen in PBEsol, at a k-point that splits degenerate levels, so a higher one may be the true one. Only the nearest neighbours are listed, so longer bonds may be left out. HSE06 often makes so wide a gap too narrow, by a few tenths of an eV or, in the widest, by over 2 eV, so levels may lie further from one edge or both than is given, and one just inside the true gap may be missed. The edges' error also passes into the formation energies of charged states, and of those with a shallow or localised carrier.", "At one or more charges, the potentials at the distant atoms, on which the correction for the supercell's size is aligned, disagree among themselves. So that correction is unusually uncertain there, and the values that it's likeliest to spoil aren't given."]}, "run_times": {"this_property": ["Our DFT code, r²SCAN single point, 8 runs: from 5 s (8 atoms, 98 k-points) to 54 s (72 atoms, 1 k-point, spin-polarised, charged cell) on 4 vCPUs (Intel Xeon), summing to 4.7 min.", "Our DFT code, HSE06 single point with band energies (8 atoms, 98 k-points, bands at 2 k-points): 18 s on 16 vCPUs (AMD EPYC).", "Our DFT code, r²SCAN single point with band energies (8 atoms, 192 k-points, bands at 4 k-points): 6 s on 4 vCPUs (AMD EPYC).", "Our DFT code, r²SCAN DFPT Γ-point phonons, permittivity and Born charges with their ground state (8 atoms, 98 k-points, further k-points of its own for the field's response): 65 s on 4 vCPUs (Intel Xeon Platinum 8259CL).", "pydefect, finite-size charge corrections, 31 runs: 2 to 4 s each on 4 vCPUs (AMD EPYC), summing to 91 s.", "Its runs, timed or not, include those on the perfect crystal, and any on an element, but not those behind its hull of competing phases."]}}